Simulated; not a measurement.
{"subject": "Diffusion of one Ta adatom on Al(111) under 3% of biaxial tension", "series": ["Adatoms on Al(111) under 3% of biaxial tension, in which the adatom changes", "Ta adatoms on Al(111), under strain, in which the biaxial strain changes"], "substrate": "The cell has Al₆₄ and one adatom, in 11.62 × 11.62 Å at 60°, and is 22.4 Å high. It was cut from the fcc crystal (a = 3.990 Å in r²SCAN+rVV10), with close-packed rows along x, and its lowest 32 atoms are held. The clean slab was relaxed in each semilocal method, also from one random shake, which found nothing lower by over 0.02 eV. No other reconstruction was tried, whatever the real face does.", "method": {"r²SCAN+rVV10": "Plane-wave PAW in the DFT code, with a cutoff of 450 eV (the middle of a smooth one), 3 × 3 k-points centred on Γ, Gaussian smearing of 0.15 eV extrapolated to zero, and a dipole correction. Spin is collinear, with a free moment. Each site and saddle is converged to 0.03 eV/Å on DFT's own forces, and each saddle's DFT curvature along its path is negative or nearly zero, unless a doubt says otherwise. Forces had an SCF tolerance of 1e-6 eV an atom, which is looser than the default. Each energy had the default, and the program's search for lower electronic states.", "PBEsol": "Converged in the same way at its own lattice constant (+0.6%), with a cutoff of 420 eV. Its points began at r²SCAN+rVV10's, and it had no search of its own for other sites or paths.", "RPBE": "Converged in the same way at its own lattice constant (+1.9%), with a cutoff of 420 eV. Its points began at r²SCAN+rVV10's, and it had no search of its own for other sites or paths.", "search": "The learned potential PET-MAD-S v1.6.0, corrected to this case's 34 r²SCAN+rVV10 points, proposed the structures. From 6 unlike places it found 4 sites and traced 7 paths between sites, and 3 exchanges with one surface atom, of which DFT followed the lowest if it came within about 0.6 eV of the hops. Every energy here is DFT's, but which sites a saddle joins, and the stability of each point in other directions, rest on that corrected potential.", "left_out": "The energies have no zero-point or thermal part, and no spin–orbit coupling. The cell is neutral, and the surface has no defects but those named."}, "known_errors": ["No measurement on a strained, capped, alloyed or partly covered metal was compared. Against 87 measured barriers on flat faces, mostly of metals, r²SCAN+rVV10's median error is 26% (0.08 eV), more often too high than too low, which misses our mark of 20%. Between cases that share an adatom or a substrate and differ by over 0.1 eV, it has the right order in 169 of 186 pairs, with a mean error of 47% of the mean difference. The measurements have errors too, and those of different laboratories sometimes differ severalfold. On the 67 that all three have, the median errors are 25% in r²SCAN+rVV10, 26% in PBEsol and 19% in RPBE.", "Against 26 measured adsorption energies of metal atoms, nearly all on metals, r²SCAN+rVV10's median error is 26% (0.53 eV; always guessing the measured median gives 15%), and it binds too strongly in 21. That misses our mark of 10%.", "A harder search from other starts, begun on another potential, was made for 24 random cases of this sort. It changed none of 31 barriers by over 0.03 eV, and 2 more had a value in only one of the searches. Rearranged structures are only met by chance, and it met one over 0.1 eV below the usual search's lowest in 1 of those cases. In one its lowest site was 1.6 eV (20%) higher.", "In 15 random cases on flat metals, two more layers with a finer k-mesh and more vacuum changed barriers by a mean of 0.01 eV (2% of their mean size) and at most 0.03 eV, and adsorption energies by a mean of 0.04 eV (1% or less of their mean size) and at most 0.14 eV. In 1 case the larger cell gave no barrier. In one more the two cells' lowest sites were unlike structures, 2.8 eV apart.", "In 11 random cases on flat metals, a wider cell changed barriers by a mean of 0.01 eV (3% of their mean size) and at most 0.07 eV, and adsorption energies by a mean of 0.04 eV (1% of their mean size) and at most 0.11 eV. In one more the two cells' lowest sites were unlike structures, 1.1 eV apart."], "meanings": "An adsorption energy is from the clean slab and the free atom, and is negative where the atom binds. A barrier for hopping is the highest saddle on the lowest route that was found from the adatom's lowest site to a copy of it, less that site's energy. A structure counts as rearranged, and not as a site, if an atom of the slab has left its place, or if the adatom lies over 2 Å below where it would touch the slab from above (by covalent radii). In an exchange the adatom takes a surface atom's place, and that atom becomes the adatom. Its barrier also counts from the lowest site.", "energies_eV": {"barrier for hopping, in the easiest direction": {"r²SCAN+rVV10": 0.393, "PBEsol": 0.46, "RPBE": 0.453}, "barrier for exchange with a surface atom": {"r²SCAN+rVV10": 0.151, "PBEsol": 0.126, "RPBE": 0.099}, "adsorption energy": {"r²SCAN+rVV10": -4.581, "PBEsol": -5.504, "RPBE": -4.438}, "energy after an exchange, from the adatom's lowest site": {"r²SCAN+rVV10": -3.065}}, "agreement_between_methods": ["The barrier for hopping spans 0.067 eV among these 3 methods, or 15% of their mean size.", "The adsorption energy spans 1.066 eV among these 3 methods, or 22% of their mean size.", "Of the easiest hop and exchange, exchange is lower in r²SCAN+rVV10, PBEsol and RPBE.", "They agree on the sign of each energy that more than one of them gives."], "rates_per_second": {"about": "At 25, 100, 250 and 400 °C, for crossing one copy of that saddle from the site that its barrier counts from, by transition-state theory with no tunnelling or recrossing. The prefactors haven't been checked against measurements, and an error of 0.1 eV in a barrier changes a rate 49-fold at 25 °C and 5.6-fold at 400 °C.", "hopping, in the easiest direction": {"prefactor": "6.2e12, 7.8e12, 1.1e13, 1.4e13 (assumed to be kT/h, so these rates may be tenfold off or more)", "r²SCAN+rVV10": "1.4e6, 3.8e7, 1.8e9, 1.6e10", "PBEsol": "1.0e5, 4.8e6, 4.0e8, 5.0e9", "RPBE": "1.4e5, 5.9e6, 4.7e8, 5.7e9", "fastest_over_slowest": "14, 8, 4.4, 3.2"}, "exchange with a surface atom": {"prefactor": "6.2e12, 7.8e12, 1.1e13, 1.4e13 (assumed to be kT/h, so these rates may be tenfold off or more)", "note": "The barrier is under 3 kT from 250 °C in PBEsol and RPBE, and from 400 °C in r²SCAN+rVV10. The motion is then no longer by separate hops, and the rate is only a scale.", "r²SCAN+rVV10": "1.7e10, 7.1e10, 3.8e11, 1.0e12", "PBEsol": "4.6e10, 1.5e11, 6.7e11, 1.6e12", "RPBE": "1.3e11, 3.6e11, 1.2e12, 2.5e12", "fastest_over_slowest": "7.6, 5, 3.2, 2.5"}}, "routes_in_r²SCAN+rVV10": {"barrier for hopping, in the easiest direction": "Routes of this height span the whole plane. On the corrected potential one of them has 3 moves, of 0.7, 1.9 and 0.7 Å, and advances by (2.9, 0.0) Å.", "barrier for exchange with a surface atom": "On the corrected potential the Al atom that is pushed out ends 3.2 Å from where the adatom was."}, "sites_and_saddles_in_r²SCAN+rVV10": {"lowest site": {"nearest_neighbours_A": "1 Al at 2.49, 2 Al at 2.56, 1 Al at 2.87, 2 Al at 2.96", "height_over_the_clean_slab's_outermost_atom_A": 1.31, "most_displaced_atom_of_the_slab": "Al, by 0.78 Å", "adatom's_Hirshfeld_moment_muB": 0.0, "change_in_the_work_function_eV": -0.32, "atoms_around_the_adatom_A": "Ta 0.00 0.00 0.00; Al 1.79 1.04 -1.39; Al -2.19 0.67 -1.13; Al -0.51 -2.24 -1.13; Al -0.21 -0.12 -2.86; Al 2.19 -1.64 -1.13; Al -0.33 2.72 -1.13; Al -3.37 -1.95 -1.31"}, "saddle of the hop": {"energy_over_the_lowest_site_eV": 0.393, "place": "0.6 Å from an fcc hollow (above no atom of the second layer)", "nearest_neighbours_A": "1 Al at 2.49, 1 Al at 2.64, 1 Al at 2.67, 1 Al at 2.94", "height_over_the_clean_slab's_outermost_atom_A": 1.69, "most_displaced_atom_of_the_slab": "Al, by 0.55 Å", "adatom's_Hirshfeld_moment_muB": 1.26, "cell's_moment_muB": 1.33, "change_in_the_work_function_eV": -0.24, "adatom's_rough_share_of_the_motion_along_the_path": 0.41, "atoms_around_the_adatom_A": "Ta 0.00 0.00 0.00; Al 1.26 -0.85 -1.97; Al -0.77 1.97 -1.57; Al -2.11 -0.47 -1.56; Al 2.00 1.68 -1.34; Al -0.54 -2.78 -1.38; Al 0.86 1.05 -3.91"}, "saddle of the exchange": {"energy_over_the_lowest_site_eV": 0.151, "nearest_neighbours_A": "1 Al at 2.50, 2 Al at 2.55, 1 Al at 2.72", "height_over_the_clean_slab's_outermost_atom_A": 1.33, "most_displaced_atom_of_the_slab": "Al, by 1.11 Å, with its neighbours 1 Ta at 2.50 Å", "adatom's_Hirshfeld_moment_muB": 0.35, "cell's_moment_muB": 0.5, "change_in_the_work_function_eV": -0.22, "adatom's_rough_share_of_the_motion_along_the_path": 0.0, "atoms_around_the_adatom_A": "Ta 0.00 0.00 0.00; Al -0.01 -2.44 -0.57; Al 1.84 1.24 -1.25; Al -1.84 1.24 -1.26; Al 0.00 -0.24 -2.71; Al 2.43 -1.40 -1.14; Al -2.45 -1.40 -1.14; Al 0.00 3.35 -1.25"}, "end of the exchange": {"energy_over_the_lowest_site_eV": -3.065, "nearest_neighbours_A": "1 Al at 2.73, 2 Al at 2.80, 1 Al at 2.86, 3 Al at 2.89, 1 Al at 2.90, 2 Al at 2.91", "height_over_the_clean_slab's_outermost_atom_A": 0.01, "most_displaced_atom_of_the_slab": "Al, by 2.96 Å, with its neighbours 2 Al at 2.57, 1 Ta at 2.86 Å", "place": "in the place of the atom that it pushed out", "adatom's_Bader_charge_e": -0.4, "adatom's_Hirshfeld_moment_muB": 0.0, "change_in_the_work_function_eV": 0.12, "atoms_around_the_adatom_A": "Ta 0.00 0.00 0.00; Al -1.36 -0.78 -2.24; Al 1.49 -0.78 -2.24; Al 0.07 1.67 -2.24; Al -1.89 -1.09 1.85; Al -2.87 0.26 -0.11; Al -1.21 -2.62 -0.11; Al 1.50 2.47 0.01; Al 2.90 0.06 0.00; Al 1.59 -2.43 0.00; Al -1.31 2.60 -0.01; Al 0.13 -3.35 -2.31; Al -2.83 1.79 -2.31; Al 3.00 1.74 -2.28"}, "other site 1": {"energy_over_the_lowest_site_eV": 0.136, "place": "0.3 Å from a bridge", "nearest_neighbours_A": "2 Al at 2.53, 1 Al at 2.68, 1 Al at 2.83", "height_over_the_clean_slab's_outermost_atom_A": 1.75, "most_displaced_atom_of_the_slab": "Al, by 0.46 Å", "adatom's_Bader_charge_e": -1.37, "adatom's_Hirshfeld_moment_muB": 0.95, "cell's_moment_muB": 1.1, "change_in_the_work_function_eV": -0.3, "atoms_around_the_adatom_A": "Ta 0.00 0.00 0.00; Al -1.13 1.42 -1.77; Al 0.66 -1.69 -1.77; Al 1.88 1.08 -1.58; Al -2.08 -1.20 -1.48; Al 0.46 0.27 -3.91; Al 3.49 -1.42 -1.74; Al 0.52 3.73 -1.74"}}, "clean_surface": {"work_function_eV": {"r²SCAN+rVV10": 4.02, "PBEsol": 3.98, "RPBE": 3.85}}, "free_atom": {"moment_muB": {"r²SCAN+rVV10": 3.0, "PBEsol": 3.0, "RPBE": 3.0}}, "run_times": ["r²SCAN+rVV10 relaxation of a bulk metal in the DFT code (1 atoms): 7 s on 8 vCPUs (AMD EPYC).", "r²SCAN+rVV10 relaxation of a clean slab (64 atoms): 92 s on 16 vCPUs (AMD EPYC).", "search for sites and paths on the learned potential PET-MAD-S v1.6.0 (65 atoms): 247 s on 8 vCPUs (Intel Xeon).", "r²SCAN+rVV10 single points that steer the search in the DFT code, 6 runs (65 atoms): 9 to 20 s each on one H100.", "search for sites and paths on the learned potential PET-MAD-S v1.6.0, corrected to the DFT points so far, 4 runs (65 atoms): 291 to 429 s each on 8 vCPUs (AMD EPYC, Intel Xeon).", "r²SCAN+rVV10 points that settle a minimum, and its search for lower states, in the DFT code, 3 runs (65 atoms): 33 to 37 s each on one H100.", "r²SCAN+rVV10 points that settle a saddle, and its search for lower states, in the DFT code, 5 runs (65 atoms): 37 to 83 s each on one H100.", "r²SCAN+rVV10 single point of a clean slab, with the search for lower states, in the DFT code (64 atoms): 151 s on 16 vCPUs (AMD EPYC 9755).", "r²SCAN+rVV10 states of a free atom in the DFT code (1 atoms): 49 s on 8 vCPUs (AMD EPYC).", "PBEsol relaxation of a bulk metal in the DFT code (1 atoms): 5 s on 8 vCPUs (AMD EPYC).", "PBEsol relaxation of a clean slab, 2 runs (64 atoms): 7 to 57 s each on 16 vCPUs (AMD EPYC).", "PBEsol single point of a clean slab, with the search for lower states, in the DFT code (64 atoms): 96 s on 16 vCPUs (Intel Xeon 6975P-C).", "PBEsol states of a free atom in the DFT code (1 atoms): 16 s on 8 vCPUs (AMD EPYC).", "PBEsol points that settle a minimum, and its search for lower states, in the DFT code, 2 runs (65 atoms): 40 to 51 s each on one H100.", "PBEsol points that settle a saddle, and its search for lower states, in the DFT code, 3 runs (65 atoms): 35 to 57 s each on one H100.", "RPBE relaxation of a bulk metal in the DFT code (1 atoms): 6 s on 8 vCPUs (AMD EPYC).", "RPBE relaxation of a clean slab, 2 runs (64 atoms): 11 to 60 s each on 16 vCPUs (AMD EPYC, Intel Xeon).", "RPBE single point of a clean slab, with the search for lower states, in the DFT code (64 atoms): 108 s on 16 vCPUs (AMD EPYC 9755).", "RPBE states of a free atom in the DFT code (1 atoms): 17 s on 8 vCPUs (AMD EPYC).", "RPBE points that settle a minimum, and its search for lower states, in the DFT code, 2 runs (65 atoms): 34 to 37 s each on one H100.", "RPBE points that settle a saddle, and its search for lower states, in the DFT code, 3 runs (65 atoms): 36 to 47 s each on one H100."]}